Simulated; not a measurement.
{"formula": "SrMg2Ir2B", "space_group": "P4/mmm", "property": "Mössbauer parameters", "of": {"nucleus": "193Ir"}, "method": {"name": "r²SCAN", "program": "dft", "known_error": "These runs use's own PAW data, which differ from the ground state's."}, "notes": ["Spin–orbit coupling is left out, which can move the gradients at and beside Ir. In our tests it moved some heavy elements' by next to nothing, and Bi's in Bi₂Se₃ by over half.", "Where the asymmetry is near 1, the signs and Vzz's axis say little."], "structure": {"cell": {"a": 4.22, "c": 6.281}, "sites": [["Sr", "1a", 0, 0, 0], ["Mg", "2h", 0.5, 0.5, 0.2492], ["Ir", "2e", 0, 0.5, 0.5], ["B", "1b", 0, 0, 0.5]], "relaxed_in": "r²SCAN", "starting_structure": "a calculated one from the Alexandria database"}, "values": {"sites": {"Ir": {"isomer_shift_mm_per_s": 0.09, "quadrupole_splitting_mm_per_s": -4.35, "Vzz_1e21_V_per_m2": -25.0, "asymmetry": 0.91, "Vzz_axis": "at right angles to c (towards a neighbouring B)"}}}, "ground_state": {"method": "r²SCAN", "program": "dft", "energy_above_hull_meV_per_atom": 85, "magnetic_order": "none"}, "notes_on_the_results": {"notes": ["The parameters are for atoms at rest. Velocities are for the γ ray of 73 keV. The splitting has the sign of eQVzz, for the ground level's tabulated quadrupole moment Q of +751 mb (Stone, IAEA, INDC(NDS)-0833, 2021).", "By Löwdin's projections in the DFT code, Ir's d orbitals hold 8.24 electrons, and dxy + dx²−y² − (dxz + dyz)/2 − dz² is +0.52, with z along the axis of Vzz. These counts move charge from anions to cations, so they compare only between sites with like neighbours, and to about 0.03 electron. A positive imbalance makes Vzz more positive, but uneven p orbitals, which aren't counted, often outweigh it.", "The isomer shift is against Ir metal, from the density at the nucleus by a straight line that is fitted to the measured shifts of 7 sites. So few sites make the known error itself unsure, and five of them are complex ions, which we calculated in salts of our own choice."]}, "run_times": {"this_property": ["r²SCAN single point with electric field gradients (6 atoms, 3,528 k-points): 83 s on 4 vCPUs (Intel Xeon).", "r²SCAN single point with electric field gradients on a coarser k-mesh as a check (6 atoms, 1,620 k-points): 23 s on 4 vCPUs (Intel Xeon).", "r²SCAN single point (6 atoms, 810 k-points): 10 s on 4 vCPUs (AMD EPYC).", "Together these used 7.7 vCPU-minutes."]}}